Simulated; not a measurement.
{"formula": "KLi3U4S12", "space_group": "Im-3", "property": "effective masses", "method": {"name": "r²SCAN without spin–orbit coupling or phonons, as the bare bands' conductivity masses, averaged over each edge's carriers at 300 K", "program": "The DFT code and BoltzTraP2 26.3.1"}, "notes": ["The distance to the next band is the least at one k-point, among the states within 0.1 eV of the edge.", "The moments are held in their order, which a real crystal may have lost at 300 K. Another order, even of nearly the same energy, can halve or double a heavy mass.", "Values are capped at 50 mₑ. A heavier mass is only rough, and the interpolation's noise can make it far too light.", "In reality an actinide's 5f bands are much changed by spin–orbit coupling and by correlation, which are left out, so the figures for any edge that is made of them are only a rough guide.", "The remaining notes are on the crystal's structure and ground state.", "A partly filled 5f shell has several states in r²SCAN, and a calculation can end in one that is up to 0.1 eV per atom above the lowest, with another gap and another ranking of the magnetic orders.", "The ground state's moments on uranium are the spins alone, without the orbital moments that spin–orbit coupling brings. The real moments on uranium, and their order, may be quite different, or they may vanish.", "r²SCAN puts the filled 5f levels of uranium too high and the empty ones too low, so the real gap may be much wider than r²SCAN's.", "With spin–orbit coupling a gap in r²SCAN is usually too narrow, so it needn't be nearer the real one than the gap without.", "r²SCAN can choose the wrong magnetic order, or give one to a crystal that really has none."], "caution": "Some of these results are doubtful; see the notes after them.", "structure": {"cell": {"a": 9.841}, "sites": [["K", "2a", 0, 0, 0], ["Li", "6b", 0, 0.5, 0.5], ["U", "8c", 0.25, 0.25, 0.25], ["S", "24g", 0, 0.1808, 0.3069]], "relaxed_in": "r²SCAN", "starting_structure": "a calculated one from the Alexandria database"}, "values": {"electron_mass_mₑ": 7.6, "electron_density_of_states_mass_mₑ": 11, "effective_density_of_conduction_states_at_300_K_per_cm3": 9.7e+20, "distance_to_the_next_conduction_band_of_its_spin_eV": 0.0, "hole_mass_mₑ": "over 50", "hole_density_of_states_mass_mₑ": 38, "effective_density_of_valence_states_at_300_K_per_cm3": 5.8e+21, "distance_to_the_next_valence_band_of_its_spin_eV": 0.0}, "ground_state": {"method": "r²SCAN", "program": "dft", "energy_above_hull_meV_per_atom": 77, "magnetic_order": "antiferromagnetic"}, "notes_on_the_results": {"notes": ["Three bands of one spin meet at the conduction bottom, to within 5 meV.", "Holes: 2200 mₑ in all directions. Their density-of-states mass, with all bands and valleys, is 37.6 mₑ. At the edge's own wavevector, the next band of its spin lies 0.01 eV lower. Among the states within 0.1 eV of the edge, that vertical distance falls to zero.", "The gap of these bands, 1.24 eV, is well under HSE06's, 2.22, so their edges may be other states than the real ones, or have other shapes.", "The magnetic cell is twice as large as the crystal's primitive cell. That folds the bands, so the next band can be the same one, brought from another wavevector.", "The remaining notes are on the crystal's structure and ground state.", "The ground state's band edges weren't searched for again with spin–orbit coupling, so its gap with that may be too wide."], "on_the_method": {"known_error": "We have no test on magnets or on bands as narrow as its electrons' and holes', whose masses depend strongly on the functional, and whose real carriers often hop as small polarons."}}, "run_times": {"this_property": ["r²SCAN single point with band energies, 8 runs (40 atoms, 108 k-points, spin-polarised): from 20 s (bands at 9 k-points) to 98 s (bands at 160 k-points) on 16 vCPUs (AMD EPYC), summing to 9.0 min.", "BoltzTraP2, band interpolation and Boltzmann transport (40 atoms, 52 bands, 107 irreducible k-points): 9 s on 4 vCPUs (AMD EPYC).", "Together these used 2.4 vCPU-hours."]}}